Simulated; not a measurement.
{"formula": "Sc8IrGa2", "space_group": "C2/m", "property": "plasma frequency and Fermi velocity", "method": {"name": "r²SCAN", "program": "The DFT code and BoltzTraP2 26.3.1", "known_error": "In our tests on 28 metals, its plasma frequencies missed the measured ones by 13% in the median and were mostly too high, most of all in the magnets Fe and FeSn, at 1.7 and 2.6 times the measured."}, "notes": ["BoltzTraP2 interpolated the bands from 348 irreducible k-points. The sums over the Fermi surface are at 300 K, without spin–orbit coupling. The plasma frequency is Drude's, unscreened. All electrons are taken to have one mean free path λ, which isn't calculated. Correlations that make electrons heavier are left out.", "These are the figures of the magnetic order that is given, and can change much with that order.", "The remaining notes are on the crystal's structure and ground state.", "r²SCAN can give a metal moments that are too large, or that the real one lacks, and can choose the wrong order."], "structure": {"cell": {"a": 16.059, "b": 4.698, "c": 6.762, "beta": 114.57}, "sites": [["Sc", "4i", 0.0944, 0, 0.4336], ["Sc", "4i", 0.1631, 0, 0.9488], ["Sc", "4i", 0.3045, 0, 0.7127], ["Sc", "4i", 0.4797, 0, 0.2053], ["Ir", "2a", 0, 0, 0], ["Ga", "4i", 0.327, 0, 0.3257]], "relaxed_in": "r²SCAN", "starting_structure": "a calculated one from the Alexandria database"}, "values": {"plasma_frequency_eV": 1.3, "rms_fermi_velocity_1e5_m_per_s": 1.75, "resistivity_times_mean_free_path_1e-16_ohm_m2": 56.1, "lowest_plasma_frequency_eV": 0.9, "highest_plasma_frequency_eV": 1.55, "resistivity_times_mean_free_path_along_best_axis_1e-16_ohm_m2": 40.5, "resistivity_times_mean_free_path_along_worst_axis_1e-16_ohm_m2": 97.4}, "ground_state": {"method": "r²SCAN", "program": "dft", "energy_above_hull_meV_per_atom": 64, "magnetic_order": "antiferromagnetic"}, "notes_on_the_results": {"notes": ["The plasma frequency is 1.55 eV along b, 1.35 at 6° from c and 0.90 at 6° from the normal to the bc plane, with a root mean square of 1.30. On their own k-mesh, these sums have 0.44 states per eV and atom at the Fermi level.", "The resistivity times λ is 40.5 × 10⁻¹⁶ Ω m² along b, 54.0 at 9° from c and 97.4 at 9° from the normal to the bc plane, with a harmonic mean of 56.1."]}, "run_times": {"this_property": ["r²SCAN single point with band energies, 5 runs (22 atoms, 192 k-points, spin-polarised): from 98 s (bands at 52 k-points) to 4.6 min (bands at 320 k-points) on 16 vCPUs (AMD EPYC), summing to 16 min.", "BoltzTraP2, band interpolation and Boltzmann transport, 3 runs (22 atoms, 26 bands): from 4 s (52 irreducible k-points) to 6 s (348 irreducible k-points) on 4 vCPUs (AMD EPYC), summing to 14 s.", "Together these used 4.4 vCPU-hours."]}}